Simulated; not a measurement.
{"case": "O as an interstitial at the interface of TiGe₂(010) on Ge(001)", "method": "The results below are calculated by density functional theory, and not measured. Each follows the name of its functional. The learned potential PET-MAD relaxed 331 starting structures. From its lowest, the roomiest holes and displacements of the best, r²SCAN in our DFT code (PAW, 500 eV, Gaussian smearing of 0.1 eV) relaxed 33 to 0.02 eV/Å on a shifted 3×3 k-mesh, and gave the listed sites' values on 5×5. The slab has a dipole correction. Its two ends are held, at the distance that PET-MAD's relaxation or else the clean cell gave, unless r²SCAN's stress across it was over 0.3 GPa and so reset that. HSE06, also in our DFT code, ran on the whole cell at r²SCAN's structures. Its value is its difference from r²SCAN on 2×2, added to r²SCAN's. Taking that on 2×2 with another shift instead moves the energies and shifts that are given by up to 0.04 eV. For 5 of HSE06's sites our DFT code warned that a state with a gap or unpaired electrons might lie lower, which wasn't pursued. Band edges are the bulk crystal's in the same functional, placed in the cell by the potential at its atoms. A site has spin only where a moment is given. Nothing has spin–orbit coupling.", "check_against_measurements": "This method failed its check against measurements: r²SCAN missed 14 segregation and partition energies at silicides and germanides by 0.46 eV (root mean square), against 0.28 eV for guessing zero, though nearly all of those rest on one study each and about half weren't at equilibrium. Its shifts at the lowest site missed 22 measured changes in the effective barrier, mostly at unknown densities of dopant, by 0.26 eV, against 0.29 eV for guessing no change, and had the right sign for only 11 of the 15 that were 0.1 eV or more. No measurement tested the segregation energy from the semiconductor's interior, which site is lowest, the barriers themselves, or any value in HSE06 or at the lower density.", "numerical_checks": "In 24 cases at contacts, r²SCAN single points in VASP came within 0.08 eV of our DFT code's for one segregation energy each and any shift, and a finer k-mesh moved those by up to 0.04 eV. A longer search found no lower site for that energy but for a form of Se in Si that only a dense sheet can take. A slab thinner by a fifth moved four dopants' energies at one contact by up to 0.07 eV from the semiconductor's interior and 0.13 eV from the metal's.", "limits": "This is one ordered interface at 0 K, with one dopant atom in each cell. It has no steps, dislocations, vacancies, clusters or second phases, which can dominate a real sample, and nothing tests whether so much of the dopant would dissolve.", "interface": "Calculated figures here are r²SCAN's, unless another method is named. TiGe₂ (C54, space group Fddd, with a = 8.62, b = 5.04 and c = 8.75 Å before straining) is laid with its (010) face on Ge(001), and its [1 0 0] direction along the semiconductor's [3 1 0]. The semiconductor has r²SCAN's own lattice, and the contact is strained to fit it, by +4.1% along that direction and +2.6% across it. That leaves it under a mean tension of 5.4 GPa, which a relaxed film lacks. That stress lowers a dopant's energy inside the contact by about 0.17 eV for each 5 Å³ that it adds, and does the opposite for one that shrinks the crystal. This orientation was picked because it fits a small cell, and needn't be the one in which a real film grows. The Ge ends in a plane of 5 Ge, with 1 bond between those atoms. The next plane has 2 Ge and 1 Ti, and the one over it 3 Ge and 2 Ti. At the interface, 3 Ge and 1 Ti lie off the contact's own sites, and are counted with it. The bonds from the semiconductor to the contact, up to 1.2 times the sum of the covalent radii, are 10 Ge–Ti of 2.63 to 3.35 Å and 5 Ge–Ge of 2.53 to 2.79 Å. The slab has 30 Å of the semiconductor under 16 Å of the contact. The contact's far face is held on the strained crystal's sites, and is covered by 2 hydrogen atoms, since it turned magnetic when bare. The clean slab is calculated without spin, though r²SCAN would give that face moments of up to 0.3 μB an atom. Hydrogen closes every bond of the semiconductor's far face. The learned potential PET-MAD searched over where each crystal ends and how the two lie, with single atoms of Ti and Ge added or removed, and r²SCAN relaxed 10 of its lowest structures. The lowest of those was taken. Short anneals with that potential then found no lower arrangement of the same atoms. The search may have missed a lower structure, and kept only abrupt ones, so any mixing or further reaction of the two crystals is left out. The structure wasn't compared with a measured one.", "definitions": "The segregation energy is that of the cell with O on the lowest site found at the interface, less that with it on the lowest found in one side's interior, both as an interstitial. It is negative where the dopant prefers the interface, which reaches from about 2.6 Å under the boundary to 3.3 Å over it. The boundary is the height at which Ge, below, meets TiGe₂. The energies in sites count from that lowest site at the interface. Every cell is neutral and has one dopant, so in an interior too the dopants form a sheet. Its carriers can pass to the other side, 1 to 2 nm away, so that reference isn't a bulk crystal's at a set Fermi level. The shift is the doped cell's barrier for electrons less the clean cell's, from the electrostatic potential at the deep atoms of each side, so that it includes any band bending in the first 1 to 2 nm. The barrier for holes changes by as much the other way. A barrier lies between the Fermi level and a band edge of bulk Ge, and is negative where the Fermi level is in that band. O was also tried in place of Ge or Ti, with DFT only where the potential put that near the lowest. Sites that replace different atoms are compared at the chemical potentials that the crystals Ge and TiGe₂ set.", "warnings": ["In r²SCAN the fit leaves TiGe₂ under a mean tension of 5.4 GPa, which can move a misfitting dopant's energy there by tenths of an eV from a relaxed film's.", "There is no value at a lower density, so how far the results are from a lone dopant's is untested.", "Some of these results are doubtful; see the notes after them."], "dopant_density_in_1e14_per_cm2": 1.24, "segregation_energy_eV": {"from the interior of Ge": {"r2SCAN": -2.18, "HSE06": -2.05}, "from the interior of TiGe₂": {"r2SCAN": -1.91, "HSE06": -1.99}}, "electron_barrier_shift_eV": {"r2SCAN": 0.07, "HSE06": 0.1}, "lowest_site_at_the_interface": {"relaxed_in": "r2SCAN", "place": "the interface", "sort": "as an interstitial", "height_over_the_boundary_A": 1.2, "neighbours": "1 Ge at 1.87 Å and 2 Ti at 1.93 Å", "largest_move_of_another_atom_A": 0.6}, "partition_energy_eV": {"inside TiGe₂ less inside Ge": {"r2SCAN": -0.27, "HSE06": -0.06}}, "barriers_eV": {"r2SCAN": {"clean": {"for electrons": 0.32, "for holes": 0.03}, "doped": {"for electrons": 0.39, "for holes": -0.04}}, "HSE06": {"clean": {"for electrons": 0.59, "for holes": 0.16}, "doped": {"for electrons": 0.69, "for holes": 0.06}}}, "over_all_sorts_of_site_in_r2SCAN": {"lowest_sort": {"at the interface": "in place of Ge", "inside Ge": "as an interstitial", "inside TiGe₂": "as an interstitial"}, "segregation_energy_eV": {"from the interior of Ge": -2.73, "from the interior of TiGe₂": -2.46}, "electron_barrier_shift_eV": 0.0}, "sites": [{"relaxed_in": "r2SCAN", "place": "the interior of Ge", "sort": "as an interstitial", "height_over_the_boundary_A": -15.5, "neighbours": "2 Ge at 1.77 Å", "counts_as_the_interface": false, "energy_eV": {"r2SCAN": 2.18, "HSE06": 2.05}}, {"relaxed_in": "r2SCAN", "place": "the interface", "sort": "as an interstitial", "height_over_the_boundary_A": 0.1, "neighbours": "2 Ti at 1.88 to 2.02 Å and 1 Ge at 1.89 Å", "largest_move_of_another_atom_A": 0.8, "counts_as_the_interface": true, "energy_eV": {"r2SCAN": 0.4}, "electron_barrier_shift_eV": {"r2SCAN": 0.01}}, {"relaxed_in": "r2SCAN", "place": "the first atomic layer of TiGe₂", "sort": "in place of Ge", "height_over_the_boundary_A": 1.0, "neighbours": "3 Ti at 1.89 to 1.97 Å", "replaces_atom": 151, "moved_off_that_site_A": 1.2, "counts_as_the_interface": true, "energy_eV": {"r2SCAN": -0.56, "HSE06": -0.61}, "electron_barrier_shift_eV": {"r2SCAN": 0.0, "HSE06": -0.01}}, {"relaxed_in": "r2SCAN", "place": "the interface", "sort": "as an interstitial", "height_over_the_boundary_A": 1.0, "neighbours": "3 Ti at 1.99 to 2.03 Å and 1 Ge at 2.00 Å", "largest_move_of_another_atom_A": 0.7, "counts_as_the_interface": true, "energy_eV": {"r2SCAN": 0.02, "HSE06": 0.14}, "electron_barrier_shift_eV": {"r2SCAN": -0.01, "HSE06": 0.0}}, {"relaxed_in": "r2SCAN", "place": "the interface", "sort": "as an interstitial", "height_over_the_boundary_A": 1.2, "neighbours": "1 Ge at 1.87 Å and 2 Ti at 1.93 Å", "largest_move_of_another_atom_A": 0.6, "counts_as_the_interface": true, "energy_eV": {"r2SCAN": 0.0, "HSE06": 0.0}, "electron_barrier_shift_eV": {"r2SCAN": 0.07, "HSE06": 0.1}}, {"relaxed_in": "r2SCAN", "place": "the interface", "sort": "as an interstitial", "height_over_the_boundary_A": 2.2, "neighbours": "3 Ti at 1.86 to 2.04 Å", "largest_move_of_another_atom_A": 1.6, "counts_as_the_interface": true, "energy_eV": {"r2SCAN": 0.03}, "electron_barrier_shift_eV": {"r2SCAN": 0.03}}, {"relaxed_in": "r2SCAN", "place": "the interior of TiGe₂", "sort": "as an interstitial", "height_over_the_boundary_A": 6.2, "neighbours": "2 Ti at 1.91 to 1.97 Å and 1 Ge at 1.95 Å", "counts_as_the_interface": false, "energy_eV": {"r2SCAN": 1.91, "HSE06": 1.99}}, {"relaxed_in": "r2SCAN", "place": "the interior of TiGe₂", "sort": "as an interstitial", "height_over_the_boundary_A": 10.3, "neighbours": "2 Ti at 1.89 to 1.98 Å and 1 Ge at 1.94 Å", "counts_as_the_interface": false, "energy_eV": {"r2SCAN": 1.92}}], "change_in_an_electrons_potential_energy": {"about": "In r²SCAN, with the dopant on that lowest site: the median over the other atoms in slices of 4 Å, against the deep atoms of Ge.", "height_over_the_boundary_A": [-30, -26, -22, -18, -14, -10, -6, -2, 2, 6, 10, 14, 16], "eV": [0.0, 0.0, 0.0, 0.0, 0.01, 0.01, 0.03, 0.04, -0.07, -0.07, -0.07, -0.07, -0.07]}, "structures": {"about": "Cartesian positions in Å, both relaxed in r²SCAN. The doped one has the lowest site at the interface, and began from PET-MAD's relaxed structure. Atoms count from 1.", "cell": [[4.013, 8.0261, 0.0], [-8.0261, 4.013, 0.0], [0.0, 0.0, 62.6344]], "boundary_z": 38.1, "held_atoms": [1, 2, 8, 9, 15, 16, 22, 23, 29, 30, 36, 37, 38, 39, 40, 41, 42, 43, 44, 45, 169, 172, 173, 174, 175, 176, 193, 196, 197, 198, 199, 200, 201, 202], "clean": ["Ge -4.317 3.997 7.883", "Ge -3.966 6.003 9.213", "Ge -1.964 1.995 10.626", "Ge -2.014 4.001 12.040", "Ge 4.006 8.014 13.456", "Ge -0.001 1.995 14.873", "Ge -2.007 10.021 16.292", "Ge -4.317 8.010 7.883", "Ge -3.966 10.017 9.213", "Ge -1.964 6.008 10.626", "Ge -2.014 8.014 12.040", "Ge -0.007 4.001 13.456", "Ge -0.001 6.008 14.874", "Ge -6.020 6.008 16.291", "Ge 3.709 8.010 7.883", "Ge 0.047 1.990 9.213", "Ge -1.964 10.021 10.626", "Ge -6.027 4.001 12.040", "Ge -0.007 8.014 13.456", "Ge -0.001 10.021 14.874", "Ge 2.006 6.008 16.291", "Ge -0.304 3.997 7.883", "Ge 0.047 6.003 9.213", "Ge -5.977 6.008 10.626", "Ge 1.999 4.001 12.040", "Ge -4.020 4.001 13.456", "Ge -4.014 6.008 14.874", "Ge -2.007 1.995 16.292", "Ge -0.304 8.010 7.883", "Ge -3.966 1.990 9.213", "Ge 2.049 6.008 10.626", "Ge 1.999 8.014 12.040", "Ge -4.020 8.014 13.456", "Ge -4.014 10.021 14.874", "Ge -2.007 6.008 16.291", "H -5.823 3.997 7.619", "H -3.665 3.997 6.500", "H -3.666 8.010 6.500", "H -5.823 8.010 7.619", "H 2.203 8.009 7.619", "H -7.678 3.997 6.500", "H 0.348 3.996 6.500", "H -1.811 3.996 7.618", "H -1.810 8.010 7.618", "H 0.349 8.010 6.500", "Ge -6.020 4.001 17.710", "Ge 0.000 8.014 19.128", "Ge 0.000 10.021 20.545", "Ge 2.007 6.007 21.965", "Ge 2.007 8.015 23.382", "Ge -4.010 8.015 24.800", "Ge -4.016 10.021 26.219", "Ge -2.008 6.006 27.638", "Ge -2.018 8.019 29.048", "Ge 0.001 4.002 30.498", "Ge -6.020 8.014 17.710", "Ge -4.013 4.002 19.128", "Ge -4.013 6.008 20.547", "Ge -2.007 1.995 21.964", "Ge -2.006 4.001 23.383", "Ge -4.014 12.027 24.801", "Ge 0.003 1.993 26.221", "Ge -2.008 10.024 27.632", "Ge -6.008 4.004 29.050", "Ge -0.017 8.014 30.459", "Ge 2.006 8.014 17.710", "Ge -4.014 8.014 19.128", "Ge -4.013 10.020 20.546", "Ge -2.005 6.008 21.965", "Ge -2.003 8.015 23.383", "Ge 0.000 4.000 24.803", "Ge 0.001 6.005 26.223", "Ge -6.013 6.011 27.638", "Ge -6.019 8.008 29.071", "Ge -4.001 3.992 30.476", "Ge -2.007 4.001 17.709", "Ge -4.013 12.027 19.128", "Ge 0.000 1.995 20.546", "Ge -2.005 10.020 21.964", "Ge -6.020 4.000 23.383", "Ge 0.003 8.013 24.804", "Ge 0.003 10.022 26.220", "Ge 2.006 6.001 27.644", "Ge 2.003 8.010 29.054", "Ge -4.011 8.012 30.490", "Ge -2.007 8.014 17.710", "Ge 0.000 4.001 19.128", "Ge 0.001 6.008 20.546", "Ge -6.020 6.007 21.965", "Ge -6.019 8.014 23.384", "Ge -4.013 4.001 24.800", "Ge -4.011 6.009 26.216", "Ge -2.003 1.994 27.640", "Ge -1.997 4.001 29.061", "Ge -4.005 12.033 30.455", "Ge -0.012 6.030 31.899", "Ge -6.019 6.008 33.293", "Ge 2.021 4.071 34.597", "Ge -4.032 3.972 36.150", "Ge -4.679 6.112 37.391", "Ge -0.001 10.005 31.891", "Ge 2.011 6.103 33.287", "Ge 2.022 8.025 34.861", "Ge -4.071 8.090 36.052", "Ge -3.947 9.937 37.687", "Ge -3.998 5.991 31.902", "Ge -2.025 1.942 33.332", "Ge -1.991 3.926 34.753", "Ge -7.962 3.998 36.287", "Ge 0.751 2.034 37.564", "Ge -4.007 10.044 31.882", "Ge -2.000 5.974 33.351", "Ge -2.002 8.006 34.742", "Ge 0.090 3.965 36.077", "Ge -0.496 5.888 37.532", "Ge -0.013 1.975 31.902", "Ge -2.004 10.008 33.308", "Ge -6.051 3.995 34.725", "Ge -0.050 8.008 36.244", "Ge -0.344 10.064 37.753", "Ti -0.014 3.881 39.415", "Ti -3.162 2.598 40.757", "Ge -3.361 7.160 39.473", "Ge -5.125 4.193 39.696", "Ge -3.938 11.233 40.814", "Ge -6.399 6.238 40.622", "Ti 1.880 7.693 42.160", "Ti -1.082 6.689 43.173", "Ge -5.523 3.022 42.038", "Ge -2.810 8.366 42.038", "Ge -5.832 7.307 43.230", "Ge -4.474 9.988 43.286", "Ti -0.130 3.659 44.441", "Ge -3.470 6.980 44.469", "Ge -4.815 4.372 44.485", "Ti -2.197 9.710 39.639", "Ti -5.111 8.637 40.775", "Ge 2.001 8.142 39.625", "Ge 1.743 5.841 38.697", "Ge -1.727 5.338 40.879", "Ge -0.437 8.145 40.802", "Ti -4.151 5.683 41.913", "Ti -7.201 4.676 43.215", "Ge 0.620 5.046 41.954", "Ge -0.767 2.286 41.853", "Ge 0.185 9.393 43.241", "Ge -2.478 3.963 43.213", "Ti -2.136 9.692 44.517", "Ge -1.471 0.998 44.505", "Ge 1.209 6.349 44.527", "Ge -1.886 2.265 38.481", "Ti -2.751 4.735 38.621", "Ti -3.149 2.679 45.737", "Ge -3.812 11.367 45.736", "Ge -6.510 6.018 45.738", "Ti 1.873 7.686 46.969", "Ti -1.136 6.676 48.206", "Ge -5.481 3.017 46.973", "Ge -2.818 8.325 46.977", "Ge -5.819 7.342 48.217", "Ge -4.470 10.018 48.205", "Ti -0.133 3.666 49.464", "Ti -3.140 2.665 50.707", "Ge -3.474 6.982 49.465", "Ge -4.813 4.366 49.461", "Ge -3.784 11.350 50.739", "Ge -6.511 6.014 50.738", "Ti 1.876 7.683 51.925", "Ti -1.133 6.675 53.171", "Ge -5.412 3.094 51.994", "Ge -2.873 8.256 52.000", "Ge -5.812 7.353 53.171", "Ge -4.481 10.014 53.172", "Ti -0.128 3.669 54.413", "Ge -3.476 7.004 54.413", "Ge -4.807 4.343 54.413", "Ti -5.145 8.658 45.739", "Ge -1.781 5.321 45.715", "Ge -0.474 8.031 45.747", "Ti -4.140 5.678 46.951", "Ti -7.155 4.675 48.215", "Ge 0.546 5.006 46.987", "Ge -0.812 2.326 46.987", "Ge 0.191 9.363 48.213", "Ge -2.468 4.010 48.212", "Ti -2.142 9.683 49.463", "Ti -5.145 8.686 50.708", "Ge -1.475 0.959 49.459", "Ge 1.210 6.379 49.458", "Ge -1.776 5.330 50.738", "Ge -0.495 8.020 50.738", "Ti -4.143 5.674 51.929", "Ti -7.153 4.669 53.171", "Ge 0.606 5.098 51.992", "Ge -0.866 2.237 51.996", "Ge 0.208 9.360 53.171", "Ge -2.475 3.995 53.172", "Ti -2.135 9.689 54.413", "Ge -1.470 0.984 54.413", "Ge 1.213 6.350 54.413", "H -0.134 3.675 56.134", "H -2.142 9.676 56.134"], "doped": ["Ge -4.317 3.997 7.533", "Ge -3.966 6.003 8.863", "Ge -1.965 1.998 10.280", "Ge -2.018 4.006 11.697", "Ge 4.001 8.026 13.116", "Ge -0.008 2.008 14.537", "Ge -2.015 10.041 15.958", "Ge -4.317 8.010 7.534", "Ge -3.966 10.017 8.863", "Ge -1.965 6.011 10.280", "Ge -2.018 8.019 11.696", "Ge -0.012 4.013 13.116", "Ge -0.008 6.021 14.537", "Ge -6.028 6.027 15.958", "Ge 3.709 8.010 7.533", "Ge 0.047 1.990 8.863", "Ge -1.965 10.024 10.280", "Ge -6.031 4.006 11.697", "Ge -0.012 8.026 13.116", "Ge -0.008 10.034 14.537", "Ge 1.998 6.027 15.958", "Ge -0.304 3.997 7.533", "Ge 0.047 6.003 8.863", "Ge -5.978 6.011 10.280", "Ge 1.995 4.006 11.696", "Ge -4.025 4.013 13.116", "Ge -4.021 6.021 14.537", "Ge -2.015 2.014 15.958", "Ge -0.304 8.010 7.533", "Ge -3.966 1.990 8.863", "Ge 2.049 6.011 10.280", "Ge 1.995 8.019 11.697", "Ge -4.025 8.026 13.116", "Ge -4.021 10.034 14.537", "Ge -2.015 6.028 15.958", "H -5.823 3.997 7.269", "H -3.665 3.997 6.151", "H -3.666 8.010 6.151", "H -5.823 8.010 7.269", "H 2.203 8.009 7.270", "H -7.678 3.997 6.150", "H 0.348 3.996 6.150", "H -1.811 3.996 7.269", "H -1.810 8.010 7.268", "H 0.349 8.010 6.151", "Ge -6.031 4.023 17.379", "Ge -0.012 8.042 18.800", "Ge -0.014 10.051 20.221", "Ge 1.992 6.044 21.644", "Ge 1.989 8.053 23.065", "Ge -4.029 8.060 24.485", "Ge -4.037 10.067 25.907", "Ge -2.029 6.057 27.330", "Ge -2.037 8.073 28.741", "Ge -0.020 4.063 30.196", "Ge -6.031 8.036 17.379", "Ge -4.025 4.030 18.800", "Ge -4.027 6.038 20.222", "Ge -2.022 2.031 21.643", "Ge -2.023 4.040 23.064", "Ge -4.031 12.072 24.486", "Ge -0.017 2.040 25.909", "Ge -2.029 10.076 27.323", "Ge -6.034 4.059 28.744", "Ge -0.041 8.069 30.165", "Ge 1.995 8.036 17.379", "Ge -4.025 8.042 18.800", "Ge -4.027 10.051 20.222", "Ge -2.020 6.045 21.644", "Ge -2.021 8.054 23.065", "Ge -0.018 4.045 24.488", "Ge -0.020 6.052 25.911", "Ge -6.034 6.064 27.329", "Ge -6.041 8.065 28.764", "Ge -4.029 4.045 30.171", "Ge -2.018 4.023 17.379", "Ge -4.025 12.055 18.800", "Ge -0.014 2.025 20.221", "Ge -2.021 10.057 21.642", "Ge -6.038 4.039 23.063", "Ge -0.016 8.059 24.489", "Ge -0.019 10.071 25.907", "Ge 1.984 6.056 27.335", "Ge 1.975 8.069 28.749", "Ge -4.030 8.078 30.181", "Ge -2.018 8.036 17.379", "Ge -0.012 4.029 18.800", "Ge -0.014 6.038 20.222", "Ge -6.035 6.044 21.643", "Ge -6.037 8.052 23.065", "Ge -4.032 4.047 24.483", "Ge -4.031 6.055 25.905", "Ge -2.026 2.048 27.329", "Ge -2.020 4.053 28.757", "Ge -4.034 12.105 30.151", "Ge -0.032 6.085 31.612", "Ge -6.024 6.086 32.989", "Ge 2.000 4.127 34.327", "Ge -4.059 4.036 35.933", "Ge -4.685 6.152 37.246", "Ge -0.035 10.063 31.598", "Ge 1.997 6.156 33.003", "Ge 1.992 8.097 34.558", "Ge -4.099 8.140 35.822", "Ge -3.840 10.075 37.365", "Ge -4.020 6.054 31.584", "Ge -2.056 2.017 33.040", "Ge -2.045 3.998 34.472", "Ge -7.957 4.105 35.964", "Ge 0.609 2.148 37.319", "Ge -4.038 10.117 31.573", "Ge -2.037 6.033 33.046", "Ge -2.080 8.077 34.415", "Ge 0.046 4.039 35.768", "Ge -0.516 5.987 37.184", "Ge -0.037 2.046 31.611", "Ge -2.050 10.096 33.010", "Ge -6.043 4.094 34.430", "Ge -0.129 8.091 35.876", "Ge -0.336 10.074 37.462", "Ti 0.117 3.815 39.527", "Ti -3.084 2.629 40.766", "Ge -3.341 7.242 39.422", "Ge -5.028 4.163 39.590", "Ge -4.006 11.117 40.720", "Ge -6.433 6.021 40.709", "Ti 1.888 7.681 42.135", "Ti -1.073 6.698 43.152", "Ge -5.514 3.011 41.937", "Ge -2.810 8.361 42.012", "Ge -5.804 7.237 43.262", "Ge -4.451 10.010 43.291", "Ti -0.120 3.635 44.457", "Ge -3.437 6.974 44.466", "Ge -4.807 4.340 44.456", "Ti -2.184 9.744 39.472", "Ti -5.217 8.531 40.779", "Ge 1.935 8.213 39.593", "Ge 1.783 6.270 38.015", "Ge -1.657 5.424 40.823", "Ge -0.445 8.150 40.721", "Ti -4.111 5.675 41.864", "Ti -7.194 4.614 43.187", "Ge 0.586 4.925 42.081", "Ge -0.753 2.252 41.868", "Ge 0.187 9.395 43.191", "Ge -2.459 3.966 43.188", "Ti -2.124 9.674 44.491", "Ge -1.473 0.985 44.480", "Ge 1.223 6.333 44.519", "Ge -1.933 2.372 38.386", "Ti -2.693 4.892 38.560", "Ti -3.138 2.666 45.722", "Ge -3.806 11.356 45.727", "Ge -6.498 5.983 45.737", "Ti 1.880 7.678 46.965", "Ti -1.129 6.666 48.196", "Ge -5.471 3.003 46.959", "Ge -2.806 8.316 46.964", "Ge -5.814 7.323 48.206", "Ge -4.469 10.003 48.197", "Ti -0.129 3.656 49.455", "Ti -3.138 2.656 50.704", "Ge -3.467 6.978 49.458", "Ge -4.811 4.354 49.454", "Ge -3.785 11.341 50.734", "Ge -6.506 6.013 50.732", "Ti 1.877 7.679 51.921", "Ti -1.133 6.675 53.171", "Ge -5.413 3.092 51.993", "Ge -2.871 8.253 51.996", "Ge -5.812 7.353 53.171", "Ge -4.481 10.014 53.172", "Ti -0.128 3.669 54.413", "Ge -3.476 7.004 54.413", "Ge -4.807 4.343 54.413", "Ti -5.135 8.640 45.729", "Ge -1.775 5.302 45.708", "Ge -0.459 8.027 45.731", "Ti -4.130 5.663 46.937", "Ti -7.154 4.654 48.211", "Ge 0.556 4.991 46.980", "Ge -0.810 2.308 46.978", "Ge 0.195 9.351 48.205", "Ge -2.464 4.002 48.204", "Ti -2.135 9.682 49.454", "Ti -5.143 8.679 50.704", "Ge -1.472 0.951 49.454", "Ge 1.213 6.367 49.451", "Ge -1.774 5.320 50.733", "Ge -0.492 8.019 50.735", "Ti -4.142 5.671 51.925", "Ti -7.153 4.669 53.171", "Ge 0.606 5.094 51.990", "Ge -0.864 2.235 51.994", "Ge 0.208 9.360 53.171", "Ge -2.475 3.995 53.172", "Ti -2.135 9.689 54.413", "Ge -1.470 0.984 54.413", "Ge 1.213 6.350 54.413", "H -0.134 3.675 56.134", "H -2.142 9.676 56.134", "O 1.721 4.841 39.222"]}, "notes_on_the_results": {"warnings": ["At the interface r²SCAN puts O 0.56 eV lower in place of Ge, so the main values aren't those of its lowest site.", "In r²SCAN the Fermi level of the clean and doped cells lies at or past a band edge of Ge. Carriers then limit the shift, which depends on the method's gap and the slab's thickness."]}, "run_times": ["r²SCAN relaxation in our DFT code, 47 runs (202 to 203 atoms): 500 to 1,916 s each on 32 vCPUs (AMD EPYC, Intel Xeon).", "search of the dopant's sites with the learned potential PET-MAD (202 atoms): 838 s on 16 vCPUs (Intel Xeon).", "r²SCAN single point in our DFT code, 14 runs (2 to 203 atoms): 5 to 438 s each on 16 vCPUs (AMD EPYC, Intel Xeon).", "r²SCAN single point in our DFT code, 9 runs (202 to 203 atoms): 367 to 1,051 s each on 32 vCPUs (AMD EPYC).", "r²SCAN single point in our DFT code (203 atoms): 6,981 s on 32 vCPUs (AMD EPYC).", "HSE06 single point in our DFT code, 12 runs (202 to 203 atoms): 397 to 871 s each on 60 vCPUs (AMD EPYC, Intel Xeon).", "run in our DFT code that needed a larger machine, 2 runs (202 atoms): 780 to 1,001 s each on 60 vCPUs (Intel Xeon).", "HSE06 single point in our DFT code (2 atoms): 7 s on 16 vCPUs (AMD EPYC).", "r²SCAN band edges of a bulk crystal in our DFT code, 2 runs (2 atoms): 6 to 7 s each on 16 vCPUs (AMD EPYC).", "HSE06 band edges of a bulk crystal in our DFT code (2 atoms): 9 s on 16 vCPUs (AMD EPYC)."]}